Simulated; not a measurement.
{"formula": "Lu2MnSe4", "space_group": "Fd-3m", "property": "altermagnetism and spin splitting", "method": {"name": "r²SCAN+rVV10", "program": "dft", "known_error": "Its classing of a given order agreed with a second analysis for all 137 antiferromagnets in our tests, so it is as sure as the calculated order and structure."}, "notes": ["In the calculated order, spins are opposed in half of the Mn–Mn pairs at 4.91 Å. The real crystal's pattern can be another.", "The remaining notes are on the crystal's structure and ground state.", "Without a U, the gap in r²SCAN+rVV10 of a compound with moments on an open d shell can be several times too narrow.", "r²SCAN+rVV10 can choose the wrong magnetic order, or give one to a crystal that really has none."], "values": {"is_altermagnet": false, "largest_spin_moment_within_a_sphere_μB": 4.33}, "structure": {"origin_choice": 2, "cell": {"a": 11.35}, "sites": [["Lu", "16c", 0, 0, 0], ["Mn", "8b", 0.375, 0.375, 0.375], ["Se", "32e", 0.2457, 0.2457, 0.2457]], "relaxed_in": "r²SCAN+rVV10", "starting_structure": "a calculated one from the Materials Project"}, "ground_state": {"method": "r²SCAN+rVV10", "program": "dft", "energy_above_hull_meV_per_atom": 9, "magnetic_order": "antiferromagnetic"}, "notes_on_the_results": {"notes": ["It isn't an altermagnet, since a translation takes one spin's atoms to the other's, which makes the two spins' bands the same at every k-point. None of the orders that were searched is one."]}}